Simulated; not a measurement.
{"step": "SiCl3F* → SiCl3* + F*", "face": "Ti₅Si₃(0001)", "about": "Part of a network of reactions for the thermal atomic layer deposition of Ti5Si3 on itself. The slab was cut from the crystal at rev-vdW-DF2's lattice (a = 7.444, c = 5.105 Å), and is 7.7 Å thick, with its lowest 53% of atoms held and Si and Ti outermost. In rev-vdW-DF2 it had the lowest surface energy of 13 endings of 3 low-index faces that aren't polar, each in its smallest cell, at chemical potentials midway between those of the film's equilibria with its two neighbouring solids. It's a magnet in rev-vdW-DF2, with up to 0.3 μB on an atom, and the learned potentials that proposed its structures take no spin. In rev-vdW-DF2's tests of this slab with Cl, CO and an adatom, a finer k-mesh than the energies' moved an energy of adsorption by up to 0.005 eV (0.2%), and more held layers by 0.08 eV (3.8%), where the percentages are of those energies' mean size. The moments lie in the slab's held underside, and the calculated crystal has none. They vary by a few μB a cell with the method and the k-mesh, at little cost in energy. r²SCAN+rVV10 would make the clean slab a stronger magnet, and 10 meV an atom lower than without spin, but that state isn't used.", "method": "Plane-wave PAW DFT in our DFT code. rev-vdW-DF2 made the structures and vibrations, from starts that learned potentials proposed, and r²SCAN+rVV10, optB88-vdW and RPBE are single points on those structures. optB88-vdW is close kin to rev-vdW-DF2, so their agreement shows little, and RPBE has no dispersion, so it binds large fragments too weakly. A star marks what is adsorbed. Each fragment is alone in its cell on a clean face, where a film that grows is crowded and rough. Energies are electronic, with no zero-point energy unless they say so. The slab is Ti54Si36, with its lowest 48 atoms held, in a cell of 1.44 nm² by 25 Å, with a dipole correction. Its k-mesh is 2×2 shifted for structures and 3×3 shifted for energies, which are extrapolated from a Gaussian smearing of 0.2 eV. Each energy had a search for lower electronic states. rev-vdW-DF2's also tested for a magnet, and the other methods have spin only where it found one. Wavenumbers are with the slab held still, so by the reduced mass the stretch of a bond to one of its atoms is too low, by up to about half where that atom is much the lighter. Reactants and products are each at their lowest found, and apart, from runs that aren't among those timed here. For a metal complex that any cycle doses, a whole silane, H2, O2, O3 and N2O, that is only among the forms in which it lands from the gas. Free molecules and solids were relaxed in rev-vdW-DF2 too, in cells and meshes of their own, and each method has one cutoff for them and the slab. Atoms count as bonded within 1.22 times the sum of their covalent radii plus 0.1 Å, and hollows of different stacking aren't told apart.", "search": "The learned potential PET-MAD began 18 scans and 40 guesses with the bonds half made, and refined the lowest, which it also tried at 24 other places. Another learned potential climbed from 32 copies of the lowest tops. DFT tried 1 of the lowest paths, and a lower one may exist. Moves between sites and conformers are taken to be faster than the step. One calculator jumped between all these structures, which is the likely cause of any warning on its trajectory's energy.", "known_errors": ["Against 15 barriers of small molecules on Ru, Rh, Ir and NiAl, derived from measurements (three are those of functionals that match molecular beams, one of them RPBE), the mean absolute error was 0.41 eV (46% of the mean size) in rev-vdW-DF2, 0.50 (55%) in r²SCAN+rVV10, 0.35 (39%) in optB88-vdW and 0.16 (18%) in RPBE. On average rev-vdW-DF2 put the 7 from the gas 0.56 eV (77%) too low, the 5 splittings on the surface 0.29 eV (31%) too low and the 3 recombinations 0.28 eV (22%) too high. In rev-vdW-DF2, 29 differences between them of over 0.2 eV (0.87 on average) were 58% off, and 86% had the right sign. So rev-vdW-DF2 missed our pass mark (0.2 eV and 25%, with differences under 50% off and 85% right in sign). RPBE met it. Trends between faces are barely tested. No measured case had a halogen, a precursor or a large ligand, or was on Mo or a silicide.", "A random 162 steps were searched again on PET-MAD alone, about three times as hard and from another seed. In rev-vdW-DF2 its top was over 0.1 eV lower (about 14% of a typical barrier) in 24, and that much higher in 11. Only 10 of the lower ones were converged saddles that lead to the products, and those were at most 0.5 eV lower.", "As a test of the program alone, VASP made r²SCAN+rVV10 single points on the same structures for 1099 steps of smaller fragments without spin. Its barriers differed from our DFT code's by a mean 0.004 eV (0.6% of their mean size), and by at most 0.03."], "outcome": "The top is a saddle that was converged on DFT's forces, with a negative curvature along its mode. DFT relaxations from its two sides gave the structures before and after it. Those could stop at 0.05 eV/Å, so either may be a shelf and no true minimum.", "top_above_the_reactants_eV": {"rev-vdW-DF2": 0.37, "r²SCAN+rVV10": 0.41, "optB88-vdW": 0.35, "RPBE": 0.25, "range": "0.16 eV, 46% of their mean size (0.06 eV without RPBE)"}, "top_above_the_free_molecule_eV": {"rev-vdW-DF2": -2.01, "r²SCAN+rVV10": -1.99, "optB88-vdW": -2.02, "RPBE": -0.77, "range": "1.25 eV, 74% of their mean size (0.03 eV without RPBE)", "signs": "agree"}, "reaction_energy_eV": {"rev-vdW-DF2": -1.72, "r²SCAN+rVV10": -1.82, "optB88-vdW": -1.69, "RPBE": -1.53, "range": "0.29 eV, 17% of their mean size (0.13 eV without RPBE)", "signs": "agree"}, "rates": {"about": "By transition-state theory, at kT/h over the highest in free energy of the top and the two sides, with no tunnelling, diffusion or count of equivalent paths. Where two fragments meet, a constant is per site, and is to be multiplied by both coverages. The adsorbate's atoms vibrate harmonically on a rigid slab, with imaginary modes and those under 50 cm⁻¹ raised to that, which understates the entropy of what is loosely bound.", "°C": [200, 300, 400], "forward": {"rev-vdW-DF2_zero_point_change_to_the_top_eV": -0.02, "rev-vdW-DF2_prefactor_over_the_top_at_300_°C_per_s": "2.5e+12", "log10_rate_constant_per_s": {"rev-vdW-DF2": [8.6, 9.3, 9.8], "r²SCAN+rVV10": [8.2, 9.0, 9.5], "optB88-vdW": [8.9, 9.5, 9.9], "RPBE": [9.9, 10.4, 10.7], "range": [1.7, 1.4, 1.2], "range_without_RPBE": [0.7, 0.5, 0.4]}}, "backward": {"rev-vdW-DF2_zero_point_change_to_the_top_eV": -0.02, "rev-vdW-DF2_prefactor_over_the_top_at_300_°C_per_s": "1.3e+13", "log10_rate_constant_per_s": {"rev-vdW-DF2": [-9.1, -5.2, -2.4], "r²SCAN+rVV10": [-10.5, -6.4, -3.5], "optB88-vdW": [-8.4, -4.6, -2.0], "RPBE": [-5.7, -2.4, -0.1], "range": [4.8, 4.0, 3.4], "range_without_RPBE": [2.1, 1.8, 1.5]}}, "from_the_gas": {"about": "Of an ideal gas that is trapped at every collision, and then either leaves or takes this step, on 15 sites a nm².", "collisions_per_site_and_s_at_10_Pa": [6500.0, 5900.0, 5500.0], "log10_chance_per_collision": {"rev-vdW-DF2": [0.0, 0.0, 0.0], "r²SCAN+rVV10": [0.0, 0.0, 0.0], "optB88-vdW": [0.0, 0.0, 0.0], "RPBE": [0.0, 0.0, 0.0], "range": [0.0, 0.0, 0.0], "range_without_RPBE": [0.0, 0.0, 0.0]}}}, "in_rev-vdW-DF2": {"apart": {"SiCl3F*": "Si to 3 Ti; Cl to 1 Ti (×3)", "SiCl3*": "Cl to 1 Ti (×3); Si to 3 Ti", "F*": "F to 3 Ti"}, "along_the_path": {"before": {"eV_against_the_top_on_the_structures_mesh": -0.16, "parting_F1–Si2_Å": 1.77, "bonded": "F to 1 Ti; Si to 3 Ti; Cl to 1 Ti (×2)"}, "top": {"eV_against_the_top_on_the_structures_mesh": 0.0, "parting_F1–Si2_Å": 2.31, "bonded": "F to 1 Ti; Si to 3 Ti; Cl to 1 Ti (×2)"}, "after": {"eV_against_the_top_on_the_structures_mesh": -0.1, "parting_F1–Si2_Å": 2.84, "bonded": "F to 1 Ti; Si to 3 Ti; Cl to 1 Ti (×2)"}}, "at_the_top": {"bonds_to_the_slab_Å": {"F1–Ti(s)": [1.86], "Si2–Ti(s)": [2.67, 2.77, 3.0], "Cl4–Ti(s)": [2.5], "Cl5–Ti(s)": [2.56]}, "own_bonds_Å": {"Si2–Cl3": 2.07, "Si2–Cl4": 2.24, "Si2–Cl5": 2.2}, "bader_charge_e": -1.32, "bader_charges_e": {"F1": -0.7, "Si2": 1.46, "Cl3": -0.69, "Cl4": -0.69, "Cl5": -0.71}, "work_function_eV": {"clean": 4.54, "with_it": 4.94}, "d_band_centre_of_the_bonded_atoms_when_clean_eV": 0.95, "moment_of_the_cell_μB": {"clean": 2.07, "with_it": 2.92}, "largest_move_of_a_slab_atom_Å": 0.23, "wavenumbers_cm-1": "85i 56 72 80 110 128 141 166 192 217 241 318 370 494 527", "structure_Å": "F1 0.00 0.00 1.83; Si2 0.64 2.21 2.07; Cl3 1.09 1.39 3.92; Cl4 2.10 3.89 2.34; Cl5 -1.29 3.18 2.52; Ti(s) 0.33 0.36 0.03; Ti(s) -1.27 3.16 -0.04; Ti(s) 1.96 3.16 -0.05"}}, "doubts": ["Some of these results are doubtful; see the notes after them."], "notes_on_the_results": {"doubts": ["SiCl3F* has no spin in r²SCAN+rVV10, which would make the slab a stronger magnet. Its energy includes rev-vdW-DF2's change with spin less the clean slab's, of -0.01 eV.", "SiCl3F* had the program's warning on its electronic state: unconfirmed state.", "SiCl3* has no spin in r²SCAN+rVV10, which would make the slab a stronger magnet. Its energy includes rev-vdW-DF2's change with spin less the clean slab's, of -0.01 eV.", "SiCl3* had the program's warning on its electronic state: unconfirmed state.", "F* has no spin in r²SCAN+rVV10, which would make the slab a stronger magnet. Its energy includes rev-vdW-DF2's change with spin less the clean slab's, of -0.04 eV.", "F* had the program's warning on its electronic state: changed order, unconfirmed state.", "The top has no spin in r²SCAN+rVV10, which would make the slab a stronger magnet. Its energy includes rev-vdW-DF2's change with spin less the clean slab's, of -0.02 eV.", "The top had the program's warning on its electronic state: unconfirmed state."]}, "run_times": ["a search for a fragment's poses with the learned potential PET-MAD (95 atoms): 1,201 s on 16 vCPUs (AMD EPYC).", "a search for a step's saddles with the learned potential PET-MAD (95 atoms): 777 s on 16 vCPUs (AMD EPYC).", "rev-vdW-DF2 search for a saddle and its ends in our DFT code, with the learned potential PET-MAD choosing the steps (95 atoms): 2,514 s on 16 vCPUs (Intel Xeon).", "rev-vdW-DF2 relaxation of a slab in our DFT code (90 atoms): 360 s on 16 vCPUs (AMD EPYC).", "rev-vdW-DF2 single point on a slab in our DFT code, with a search for lower electronic states, 5 runs (90 to 95 atoms): 38 to 9,352 s each on 16 vCPUs (AMD EPYC, Intel Xeon).", "r²SCAN+rVV10 single point on a slab in our DFT code, with a search for lower electronic states, 2 runs (90 to 95 atoms): 334 to 364 s each on 16 vCPUs (Intel Xeon).", "optB88-vdW single point on a slab in our DFT code, with a search for lower electronic states, 2 runs (90 to 95 atoms): 889 to 3,466 s each on 16 vCPUs (AMD EPYC, Intel Xeon).", "RPBE single point on a slab in our DFT code, with a search for lower electronic states, 2 runs (90 to 95 atoms): 1,175 to 2,471 s each on 16 vCPUs (AMD EPYC, Intel Xeon).", "searches for saddles and their ends with a learned potential, and not DFT (95 atoms): 34 s on one shared H100.", "rev-vdW-DF2 force constants of an adsorbate by finite differences in our DFT code (95 atoms): 2,039 s on 16 vCPUs (Intel Xeon)."]}